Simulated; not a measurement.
{"fragment": "H", "formula": "H", "covered_by": "Al(CH3)*, 6 in the cell, or 5.9 a nm²", "face": "IrAl(110)", "about": "Part of a network of reactions for the thermal atomic layer deposition of IrAl on itself. The slab was cut from the crystal at rev-vdW-DF2's lattice (a = 3.006 Å), and is 6.5 Å thick, with its lowest 50% of atoms held and Al and Ir outermost. In rev-vdW-DF2 it had the lowest surface energy, by only 1 to 3%, of 8 endings of 5 low-index faces that aren't polar, each in its smallest cell, at chemical potentials midway between those of the film's equilibria with its two neighbouring solids. In rev-vdW-DF2's tests of this slab with Cl, CO and an adatom, a finer k-mesh than the energies' moved an energy of adsorption by up to 0.04 eV (2.2%), a wider cell (where the site was the same) by 0.02 eV (1.0%), and more held layers by 0.08 eV (4.1%), where the percentages are of those energies' mean size.", "method": "Plane-wave PAW DFT in our DFT code. rev-vdW-DF2 made the structures and vibrations, from starts that learned potentials proposed, and r²SCAN+rVV10, optB88-vdW and RPBE are single points on those structures. optB88-vdW is close kin to rev-vdW-DF2, so their agreement shows little. RPBE has no dispersion, so it binds large fragments too weakly, to the slab and to each other. A star marks what is adsorbed. Energies are electronic, with no zero-point energy unless they say so. PET-MAD ran with D3 dispersion. The slab is Al32Ir32, with its lowest 32 atoms held, in a cell of 1.02 nm² by 25 Å, with a dipole correction. Its k-mesh is 2×2 shifted for structures and 3×3 for energies, which are extrapolated from a Gaussian smearing of 0.2 eV. Each energy had a search for lower electronic states. rev-vdW-DF2's also tested for a magnet, and the other methods have spin only where it found one. In a bond or a structure the slab's atoms are marked (s) and the layer's (l), and z is from the slab's highest atom under the layer alone. Atoms count as bonded within 1.22 times the sum of their covalent radii plus 0.1 Å, and hollows of different stacking aren't told apart. Wavenumbers are with the slab held still, so by the reduced mass the stretch of a bond to one of its atoms is too low, by up to about half where that atom is much the lighter. The layer is held still too, so the stretch of a heavy atom's bond to one of its light atoms can be several times too low. The layer's copies are spectators, and whatever the equation names is added to them. Every structure has that same count, which stay whole on the slab but are arranged anew, and its energy is taken against the layer alone, as its own search arranged it, which needn't be the lowest way. What is added can squeeze the spectators into the rest of a small cell, which can cost more than on a wide face at this coverage. Only a metal atom that is added, bare or in a complex, may bond to spectators, and not if one of its ligands is their like. Any other bond to one counts as another species, and so as another step. Whether such a layer would form, or last at a process's temperature, isn't tested here.", "the_layer_alone_in_rev-vdW-DF2": {"copies_by_their_bonds": {"Al to 2 Al and 2 Ir": 6}}, "known_errors": ["Against 9 binding energies of H, O and small molecules on Ru, Rh and Ir, derived from measurements, the mean absolute error was 0.33 eV (29% of the mean size) in rev-vdW-DF2, 0.49 (43%) in r²SCAN+rVV10, 0.33 (29%) in optB88-vdW and 0.29 (25%) in RPBE. In rev-vdW-DF2, all of them were too strong. RPBE's error is mostly that of NH₃ and two alkanes, which it binds too weakly or not at all. In rev-vdW-DF2, 7 differences between them of over 0.2 eV (0.61 on average) were 25% off, and 100% had the right sign. So rev-vdW-DF2 missed our pass mark (0.2 eV and 25%, with differences under 50% off and 85% right in sign). Trends between faces are barely tested. No measured case had a halogen, a precursor or a large ligand, or was on Mo or a compound.", "That check is of clean faces. Among spectators only two values were checked, water's binding among O on Ru and CO's barrier to burning among O on Rh (with 0.44 of a layer, against the measured 0.5), and the mean absolute error was 0.18 eV (20% of the mean size) in rev-vdW-DF2, 0.33 (37%) in r²SCAN+rVV10, 0.18 (21%) in optB88-vdW and 0.27 (30%) in RPBE. These are too few for a pass.", "A lower arrangement may exist. A fragment that is no step's reactant has seldom had such a start.", "Of 161 random states and tops on covered faces, a search twice as long from another seed found one lower by over 0.1 eV for 29 (18%), by 1.12 eV at most, and only a higher one for 25. It found one for 1 of the 2 that had none.", "In 14 random cases with no spin in the narrower cells, VASP's r²SCAN+rVV10 gave the saddles' heights over their two ends within 0.008 eV of this program's on average (1.0% of their mean size), and 0.04 eV at worst."], "search": "The learned potential PET-MAD relaxed 72 starts, and then 32 changes to the lowest. Some were set aside, as it bonded to a spectator (19 starts); a spectator broke up (13 starts). Another learned potential relaxed the lowest again. DFT relaxed 5 of the proposed structures.", "reaction": "0.5 H2(g) → H*", "its_energy_eV": {"covered": {"rev-vdW-DF2": -0.17, "r²SCAN+rVV10": -0.33, "optB88-vdW": -0.12, "RPBE": -0.08, "range": "0.25 eV, 143% of their mean size (0.21 eV without RPBE)", "signs": "agree"}, "clean": {"rev-vdW-DF2": -0.62, "r²SCAN+rVV10": -0.73, "optB88-vdW": -0.57, "RPBE": -0.52}}, "rise_from_the_clean_face_eV": {"rev-vdW-DF2": 0.45, "r²SCAN+rVV10": 0.4, "optB88-vdW": 0.46, "RPBE": 0.44, "range": "0.06 eV, 14% of their mean size (0.06 eV without RPBE)", "signs": "agree"}, "in_rev-vdW-DF2": {"bonded": "H to 1 Ir", "bonded_on_the_clean_face": "H to 1 Ir", "bonds_to_the_slab_Å": {"H1–Ir(s)": [1.64]}, "bader_charge_e": -0.26, "work_function_eV": {"the_layer_alone": 4.0, "with_it": 3.88}, "wavenumbers_cm-1": "376 670 1931", "to_the_nearest_spectators_Å": ["H1–Al(l) 2.06", "H1–Al(l) 3.78", "H1–Al(l) 3.99"], "structure_Å": "H1 0.00 0.00 1.37; Ir(s) 0.36 -0.70 -0.07; Al(l) -0.38 -1.95 1.89; Al(l) -2.09 3.11 1.86; Al(l) 2.74 2.86 1.85"}, "run_times": ["a search for a fragment's layers with the learned potential PET-MAD (124 atoms): 3,212 s on 16 vCPUs (AMD EPYC).", "anneals by molecular dynamics, and relaxations with a learned potential, and not DFT (94 atoms): 96 s on one shared H100.", "relaxations with a learned potential, and not DFT, 2 runs (94 to 95 atoms): 1 to 2 s each on one shared H100.", "rev-vdW-DF2 relaxation of a slab in our DFT code, 10 runs (94 to 95 atoms): 56 to 843 s each on 16 vCPUs (AMD EPYC, Intel Xeon).", "rev-vdW-DF2 single point on a slab in our DFT code, with a search for lower electronic states, 3 runs (94 to 95 atoms): 33 to 441 s each on 16 vCPUs (AMD EPYC, Intel Xeon).", "a search for a fragment's poses with the learned potential PET-MAD (65 atoms): 64 s on 16 vCPUs (Intel Xeon).", "a search for a fragment's poses among spectators with the learned potential PET-MAD (95 atoms): 605 s on 16 vCPUs (Intel Xeon).", "r²SCAN+rVV10 single point on a slab in our DFT code, with a search for lower electronic states, 2 runs (94 to 95 atoms): 131 to 151 s each on 16 vCPUs (AMD EPYC, Intel Xeon).", "optB88-vdW single point on a slab in our DFT code, with a search for lower electronic states, 2 runs (94 to 95 atoms): 34 to 57 s each on 16 vCPUs (AMD EPYC).", "RPBE single point on a slab in our DFT code, with a search for lower electronic states, 2 runs (94 to 95 atoms): 42 to 53 s each on 16 vCPUs (AMD EPYC, Intel Xeon).", "rev-vdW-DF2 force constants of an adsorbate by finite differences in our DFT code (95 atoms): 63 s on 16 vCPUs (AMD EPYC)."]}